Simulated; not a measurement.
{"formula": "TbAl2", "space_group": "Fd-3m", "property": "electric field gradients and quadrupole couplings", "method": {"name": "r²SCAN", "program": "our DFT code", "known_error": "In our tests on 74 crystals, 83 quadrupole couplings of various elements lay typically 10% from the measured ones, and within 25% four times in five, though small ones can be far off."}, "notes": ["The gradients are for atoms at rest. Vzz is the tensor's principal value of largest size. A coupling is the size of eQVzz/h, for the isotope's tabulated quadrupole moment Q (Stone, IAEA, INDC(NDS)-0833, 2021).", "In our tests on five metals of lanthanides with 4f in the core, each relaxed in both codes, our DFT code's and VASP's gradients at atoms other than the lanthanide and Pt differed by up to a quarter, and small ones and their asymmetries by more.", "Any hyperfine field from the 4f moments of Tb is left out.", "The remaining notes are on the crystal's structure and ground state.", "Tb is calculated as trivalent, with its 4f electrons held in the core, so their moment and levels are left out. Its PAW file is pslibrary's, regenerated with an added f projector that was set by agreement with VASP."], "structure": {"origin_choice": 2, "cell": {"a": 7.854}, "sites": [["Tb", "8a", 0.125, 0.125, 0.125], ["Al", "16d", 0.5, 0.5, 0.5]], "relaxed_in": "r²SCAN", "starting_structure": "a calculated one from the Materials Project"}, "values": {"sites": {"Tb": {"Vzz_1e21_V_per_m2": 0.0}, "Al": {"Vzz_1e21_V_per_m2": 1.22, "asymmetry": 0.0, "Vzz_axis": "along ⟨111⟩", "isotope": "27Al", "quadrupole_coupling_size_MHz": 4.34, "highest_NQR_line_MHz": 1.3}}}, "ground_state": {"method": "r²SCAN", "program": "our DFT code", "energy_above_hull_meV_per_atom": 0, "magnetic_order_without_4f_moments": "none"}, "notes_on_the_results": {"notes": ["Among the atoms of Al, Vzz lies along 4 different directions.", "By Löwdin's projections, Al's p orbital along the axis of Vzz holds 0.66 electrons, and the two across it 0.82 each on average. These counts move charge from anions to cations, so they compare only between sites with like neighbours, and to about 0.03 electron. In our tests an imbalance of under 0.2 electron followed the gradient poorly.", "The remaining notes are on the crystal's structure and ground state.", "An estimate puts this formula's other structure higher. It rests on a stored DFT result in VASP's r²SCAN+rVV10, shifted by a fit to the scale of our DFT code's r²SCAN. Only the shift depends on a structure that a learned potential relaxed."]}, "run_times": {"this_property": ["Our DFT code, r²SCAN single point with electric field gradients, 2 runs (6 atoms): 8 s (15×15×15 k-mesh) and 11 s (12×12×12 k-mesh) on 4 vCPUs.", "Our DFT code, r²SCAN single point (6 atoms, 9×9×9 k-mesh): 10 s on 4 vCPUs (Intel Xeon).", "Together these used 1.9 vCPU-minutes."]}}